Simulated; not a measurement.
{"material": "amorphous Al₄₁Hf₃₄Si₂₅ oxide", "nominal_atomic_percent": {"Al": 14.67, "Hf": 12.16, "O": 64.22, "Si": 8.94}, "how_its_cells_were_made": "The learned potential PET-MAD-S 1.6 cooled 6 melts of about 100 atoms (starting temperature 4100 to 4400 K) at 89 to 97 K/ps, with its pressure corrected to DFT's, to 45% of their starting temperature, and then to 300 K in a few ps. VASP, in r²SCAN+rVV10 without spin, then relaxed each glass's atoms and volume at 0 K. Springs kept the hot anions from pairing. So fast a quench leaves more disorder than a real glass has, and the composition may really crystallise or unmix.", "cell": "Number 3 of 6. One cell's values scatter about the glass's.", "atoms_in_the_cell": {"Al": 16, "Hf": 12, "O": 66, "Si": 9}, "structure": {"method": "A learned potential's quench, last relaxed in r²SCAN+rVV10 by our DFT code.", "cubic_cell_side_angstrom": 10.72, "positions_angstrom": {"Al": [[6.75, 1.15, 1.44], [7.0, 5.2, 7.02], [2.97, 7.71, 7.96], [1.83, 1.06, 4.5], [3.89, 0.69, 10.67], [5.97, 9.29, 10.45], [1.82, 6.68, 5.84], [8.53, 7.52, 6.67], [4.16, 7.93, 1.98], [10.5, 2.18, 6.77], [8.97, 2.72, 0.86], [1.43, 9.75, 7.01], [1.44, 3.79, 4.59], [1.94, 3.02, 10.72], [3.41, 1.9, 2.35], [9.85, 5.12, 5.7]], "Hf": [[9.15, 10.0, 1.19], [6.88, 9.3, 4.16], [8.84, 10.27, 7.54], [6.45, 4.27, 10.15], [9.64, 4.51, 8.86], [3.44, 9.25, 4.53], [8.79, 7.23, 9.8], [10.18, 8.84, 4.43], [4.61, 10.06, 7.49], [4.42, 4.67, 2.44], [5.41, 1.42, 4.45], [6.87, 2.02, 7.46]], "O": [[0.93, 5.22, 5.7], [3.57, 0.59, 3.77], [8.77, 9.59, 3.21], [10.16, 3.91, 4.28], [1.41, 7.95, 6.98], [7.11, 10.32, 0.57], [4.87, 10.44, 9.61], [2.17, 7.55, 4.34], [3.21, 4.33, 4.92], [6.86, 10.69, 7.81], [2.65, 0.47, 1.28], [8.83, 8.11, 0.72], [9.17, 8.39, 8.13], [9.52, 0.02, 9.63], [3.3, 6.41, 2.43], [6.6, 0.52, 3.18], [6.65, 2.34, 5.61], [8.7, 5.95, 7.66], [8.25, 5.28, 10.25], [6.73, 7.2, 6.9], [6.92, 8.11, 9.43], [2.36, 10.57, 5.75], [4.96, 1.29, 1.17], [10.06, 3.86, 1.53], [5.47, 10.28, 5.42], [5.98, 5.71, 8.71], [5.05, 8.21, 0.62], [4.75, 2.82, 3.21], [3.9, 8.56, 6.27], [8.79, 5.62, 2.93], [9.8, 7.08, 5.47], [10.56, 10.04, 6.27], [1.27, 6.66, 0.95], [10.58, 6.33, 9.45], [0.21, 7.82, 2.96], [8.85, 1.51, 6.97], [6.11, 5.22, 3.34], [4.67, 8.1, 8.47], [5.23, 5.0, 0.7], [1.02, 2.23, 5.59], [8.74, 1.21, 1.65], [7.19, 2.83, 0.7], [4.5, 1.4, 7.24], [8.2, 9.18, 5.8], [0.74, 1.75, 0.09], [0.39, 9.85, 0.96], [7.3, 7.4, 4.09], [5.01, 8.64, 3.38], [3.07, 3.35, 1.28], [2.48, 6.79, 9.36], [2.7, 9.71, 8.25], [1.05, 10.42, 3.47], [7.63, 3.79, 8.11], [1.22, 4.43, 9.97], [1.96, 2.46, 3.38], [3.12, 1.99, 9.61], [0.5, 1.38, 8.17], [5.45, 4.64, 6.38], [7.96, 5.17, 5.38], [10.1, 3.86, 7.06], [0.96, 5.35, 3.05], [9.41, 2.65, 9.79], [3.28, 3.71, 7.56], [3.26, 6.19, 6.79], [5.47, 2.85, 8.98], [2.58, 8.77, 2.2]], "Si": [[10.48, 1.35, 9.61], [1.34, 6.09, 10.18], [1.61, 10.08, 1.93], [4.0, 2.52, 8.33], [10.14, 4.72, 2.86], [7.48, 5.81, 3.91], [6.01, 7.26, 8.37], [1.57, 6.9, 2.61], [3.86, 4.72, 6.36]]}}, "density": {"method": "The volume that VASP's r²SCAN+rVV10 gave after the learned potential's quench.", "known_error": "It was 4% from the measured density (root mean square) in 45 oxide glasses and dense films.", "g_per_cm3": 5.23}, "thermal_conductivity": {"method": "Calculated by the harmonic theory of Allen and Feldman, in r²SCAN+rVV10 without spin, by our plane-wave PAW DFT code. That relaxed the cell's atoms again at its volume, to 0.003 eV/Å, and found its force constants by perturbation theory, at 500 eV and Γ. They were interpolated to 4×4×4 wavevectors, with the long-ranged forces of the Born charges. A mode's diffusivity sums its couplings to the others by the heat flux, and we gave that sum's delta function a Gaussian's standard deviation of 1.3 meV, which is four spacings of the lower half of the modes. The modes have Bose–Einstein statistics, and the structure is frozen at every temperature. Anharmonicity, the long free paths of sound waves, any electrons' heat and a film's interfaces are left out.", "known_error": "It usually reads low, and it failed its check on films. For about 55 bulk oxide glasses at room temperature, it gave a median 0.8 of the measured value, and 0.65 to 1.1 for eight in ten. About a quarter of those were measured as diffusivities, which we multiplied by our own heat capacities. For 19 oxide and nitride films the median was 0.8 too, but that range was 0.5 to 1.6, and it predicted the changes between one laboratory's films no better than assuming none. In–Zn and In–Ga–Zn oxides read 0.45 to 0.75, and no oxide of Hf or Zr could be checked. Other temperatures are nearly unchecked, and the cold values can be much lower still, as Si₃N₄'s was at 100 K.", "at_300_k_w_per_m_k": 0.863, "along_x_y_and_z_at_300_k_w_per_m_k": [0.864, 0.891, 0.833], "by_temperature_w_per_m_k": {"100 K": 0.372, "150 K": 0.548, "200 K": 0.685, "250 K": 0.787, "300 K": 0.863, "400 K": 0.962, "500 K": 1.02, "600 K": 1.06}}, "dielectric_response": {"method": "Perturbation theory in r²SCAN+rVV10 by our DFT code, on a shifted 2×2×2 mesh, with the ions' part from the harmonic modes at Γ. One soft mode can dominate that part in a cell.", "known_error": "These weren't themselves checked against measurements. In 356 oxide cells both constants were a median 2% above those of a method in VASP, whose static constant erred by about 25% against measured oxides. That one was 1.6 to 1.8 times too high for five of nine films with much La or Zr, and only 0.4 to 0.6 of the four highest measured constants, those of Nb₂O₅, SrTa₂O₆, LaLuO₃ and a bismuth borate.", "electronic_dielectric_constant": 3.18, "static_dielectric_constant": 11.4, "mean_born_charges_e": {"Al": 2.88, "Hf": 4.64, "O": -2.01, "Si": 3.46}}, "run_times": ["r²SCAN+rVV10 relaxation, perturbation theory with a field and Allen–Feldman sums in our DFT code (103 atoms): 531 s on 16 vCPUs (AMD EPYC)."]}